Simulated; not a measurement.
{"formula": "CaSnTeO6", "space_group": "P-31c", "property": "band gap", "method": {"name": "HSE06, without phonons or spin–orbit coupling, but for the values that name the coupling", "program": "dft"}, "notes": ["HSE06's band edges were sought on its k-mesh, at points where the ground state's bands lie at or near their edges, and where its own levels pointed to a narrower gap. So a place that symmetry doesn't fix is usually taken from those bands, and is only rough.", "The change that spin–orbit coupling makes to the gap is from HSE06 made self-consistent with it.", "Coordinates of k are in the reciprocal axes of the conventional cell."], "values": {"band_gap_eV": 4.62, "gap_type": "indirect", "valence_top_at": "near k = (0.66, −0.33, 0.49)", "conduction_bottom_at": "Γ", "least_direct_gap_eV": 4.75, "least_direct_gap_at": "Γ", "band_gap_with_spin_orbit_eV": 4.62, "least_direct_gap_with_spin_orbit_eV": 4.75}, "structure": {"cell": {"a": 5.285, "c": 9.99}, "sites": [["Ca", "2b", 0, 0, 0], ["Sn", "2c", "1/3", "2/3", 0.25], ["Te", "2d", "2/3", "1/3", 0.25], ["O", "12i", 0.0191, 0.3767, 0.6413]], "relaxed_in": "r²SCAN", "starting_structure": "a calculated one from the Alexandria database"}, "ground_state": {"method": "r²SCAN", "program": "dft", "energy_above_hull_meV_per_atom": 0, "band_gap_eV": 3.48, "band_gap_with_spin_orbit_eV": 3.49, "magnetic_order": "none"}, "notes_on_the_results": {"on_the_method": {"known_error": "In our tests on crystals other than halides to which it gave 4 to 6 eV, HSE06 missed 14 measured band gaps by 0.4 eV on average, nearly always too narrow, and 28 edges of absorption by as much, either way."}}, "run_times": {"this_property": ["HSE06 single point with band energies (18 atoms, 32 k-points, bands at 1 k-point): 27 s on 16 vCPUs (AMD EPYC).", "HSE06+SOC single point with band energies (18 atoms, 32 k-points, bands at 1 k-point): 1.8 min on 32 vCPUs (AMD EPYC).", "Together these used 64 vCPU-minutes."]}}